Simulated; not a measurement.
{"formula": "K2Mg2Si2O7", "space_group": "P-31m", "property": "Bader charges", "method": {"name": "r²SCAN, with Bader's analysis of the density", "program": "our DFT code", "known_error": "In our tests on over 100 crystals, our DFT code's and VASP's mean charges of an element differed by 0.01 e in the median, and by about 0.3 e at most, in perchlorates, where our DFT code's match a calculation with all the electrons."}, "notes": ["A Bader charge is not an oxidation state: in a salt it's usually smaller, and in an alloy it also counts how the atoms share the space.", "Our own script averages the atoms' charges, and gives any maximum of the density on a bond between two like atoms of a non-metal or metalloid to those atoms.", "The remaining notes are on the crystal's structure and ground state.", "The gap in r²SCAN is typically 20 to 30% too narrow, by our tests."], "values": {"mean_charges_e": {"K": 0.83, "Mg": 1.77, "Si": 3.3, "O": -1.68}, "mean_basin_volumes_Å3": {"K": 15.5, "Mg": 4.7, "Si": 2.9, "O": 14.5}}, "structure": {"cell": {"a": 5.08, "c": 6.591}, "sites": [["K", "2c", "1/3", "2/3", 0], ["Mg", "2d", "1/3", "2/3", 0.5], ["Si", "2e", 0, 0, 0.2574], ["O", "1a", 0, 0, 0], ["O", "6k", 0.3106, 0, 0.319]], "relaxed_in": "r²SCAN", "starting_structure": "a calculated one from the Materials Project"}, "ground_state": {"method": "r²SCAN", "program": "our DFT code", "energy_above_hull_meV_per_atom": 12, "magnetic_order": "none"}, "run_times": {"this_property": ["Our DFT code, r²SCAN single point with Bader charges (13 atoms, 294 k-points): 11 s on 4 vCPUs (AMD EPYC)."]}}